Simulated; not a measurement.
{"formula": "ZnGeO3", "space_group": "Pmma", "property": "relaxed structure and formation energy", "method": {"name": "r²SCAN", "program": "dft", "known_error": "On layered and molecular crystals in our tests, it missed measured formation enthalpies by 0.09 eV per atom on average, and without dispersion forces made volumes 4% too large. Its competing phases and elements may have used any of our builds. Put on one zero, their energies agreed within 0.13 meV per atom in nine of ten, but about one magnetic run in fifty ended in another state."}, "notes": ["A learned potential took the relaxation's first steps, and DFT finished it. No distortion of lower symmetry was looked for, except any that an order of spins or orbitals brings, so the crystal may be unstable against one.", "The hull is built from a list of measured and predicted phases of these elements, in the same method. Most of those were relaxed by a learned potential and then loosely by DFT, which in a few left the potential's cell as it was.", "A label such as O1 counts that element's sites, in the structure's order.", "The formation energy is relative to hcp Zn, diamond Ge and O₂ molecules.", "The gap of an oxide of Zn, Cd, In or tetravalent Sn in r²SCAN is often half the real one."], "values": {"formation_energy_eV_per_atom": -1.685, "energy_above_hull_meV_per_atom": 88, "cohesive_energy_eV_per_atom": 4.46, "band_gap_eV": 1.66, "gap_is_direct": true, "least_direct_gap_eV": 1.66, "density_g_per_cm3": 5.22, "volume_Å3_per_atom": 11.84, "magnetic_order": "none", "dimensions_of_bonding": 2, "is_polar": false, "nearest_neighbours_Å": {"Ge–O": 1.73, "Zn–O": 1.98}, "neighbours": {"Zn": "6 O (4 at 1.98 and 2 at 2.63 Å)", "Ge": "4 O (2 at 1.73 and 2 at 1.81 Å) [GeO₄ tetrahedron]", "O1": "2 Ge at 1.81 Å (112° apart) and 2 Zn at 2.63 Å", "O2": "1 Ge at 1.73 Å and 2 Zn at 1.98 Å"}, "shortest_distances_of_other_pairs_Å": {"Zn–Zn": 2.99, "Ge–Ge": 2.99, "Zn–Ge": 3.33}, "lowest_mixture_of_other_formulas": [{"formula": "Zn2GeO4", "space_group": "P4_122", "share_of_atoms": 0.7, "formation_energy_eV_per_atom": -1.753, "structure_is_from": "Alexandria"}, {"formula": "GeO2", "space_group": "P4_2/mnm", "share_of_atoms": 0.3, "formation_energy_eV_per_atom": -1.818, "structure_is_from": "the Materials Project"}], "energy_above_that_mixture_meV_per_atom": 88}, "structure": {"cell": {"a": 8.324, "b": 2.991, "c": 4.756}, "sites": [["Zn", "2a", 0, 0, 0], ["Ge", "2f", 0.25, 0.5, 0.4477], ["O", "2e", 0.25, 0, 0.6615], ["O", "4j", 0.0823, 0.5, 0.2317]], "relaxed_in": "r²SCAN", "before_relaxation": {"source": "a calculated one from the Open Quantum Materials Database", "space_group": "Pmma", "cell": {"a": 8.224, "b": 3.004, "c": 4.734}, "sites": [["Zn", "2a", 0, 0, 0], ["Ge", "2f", 0.25, 0.5, 0.4577], ["O", "2e", 0.25, 0, 0.6772], ["O", "4j", 0.0797, 0.5, 0.2388]]}}, "notes_on_the_results": {"notes": ["Through its 6 O, Zn shares edges with 2 Zn, and corners with 2 Zn (Zn–O–Zn 105°) and 8 Ge. Through its 4 O, Ge shares corners with 8 Zn and 2 Ge (Ge–O–Ge 112°).", "The strongest bonds, judged by their lengths, form layers, and the shortest contact between those is Zn–O at 2.63 Å. The longer bonds between the layers would make it count as three-dimensional if all were about 0.1 Å shorter, so calling it layered says little about how firmly the layers hold.", "Another structure of this formula, one from the Materials Project in space group R-3, lies 72 meV per atom below the crystal. That structure has a formation energy of −1.757 eV per atom and 9.9 Å³ per atom, and is listed with 10 atoms in its primitive cell. On its own mesh of k-points, that structure's gap is 3.2 eV in r²SCAN. The Materials Project or the COD lists a sample in that space group.", "The Zn₂GeO₄ in the mixture lies 8 meV per atom below a measured form, which is in space group R-3 (COD 9014631).", "No moments survive from a start with parallel spins.", "The band gap is direct, at Γ."]}, "run_times": {"relaxation_and_ground_state": ["The learned potential PET-MAD, first guess at the structure, which DFT may not use (10 atoms): 17 s on 4 vCPUs (AMD EPYC).", "r²SCAN single point (10 atoms, 80 k-points, spin-polarised): 10 s on 4 vCPUs (AMD EPYC).", "r²SCAN relaxation (10 atoms, 80 k-points, 7 steps): 14 s on 4 vCPUs (AMD EPYC).", "r²SCAN relaxation (10 atoms, 324 k-points, 2 steps): 8 s on 16 vCPUs (AMD EPYC).", "r²SCAN single point with band energies, 2 runs (10 atoms, 80 k-points): 7 s (bands at 4 k-points) and 15 s (bands at 117 k-points) on 4 vCPUs (AMD EPYC).", "Together these used 6.3 vCPU-minutes."]}}